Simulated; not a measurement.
{"formula": "SnBiAs", "space_group": "C2/m", "property": "electric field gradients and quadrupole couplings", "method": {"name": "r²SCAN+rVV10", "program": "dft", "known_error": "In our tests on 74 crystals, 83 quadrupole couplings of various elements lay typically 10% from the measured ones, and within 25% four times in five, though small ones can be far off."}, "notes": ["The gradients are for atoms at rest. Vzz is the tensor's principal value of largest size. A coupling is the size of eQVzz/h, for the isotope's tabulated quadrupole moment Q (Stone, IAEA, INDC(NDS)-0833, 2021, and for Bi arXiv:2503.19488). The gradients are calculated with harder PAW data than usual, which can change the gradients at elements other than Bi by about a tenth.", "Spin–orbit coupling is left out, which can move the gradients at and beside Sn and Bi. In our tests it moved some heavy elements' by next to nothing, and Bi's in Bi₂Se₃ by over half."], "caution": "Some of these results are doubtful; see the notes after them.", "values": {"sites": {"Sn": {"Vzz_1e21_V_per_m2": -1.15, "asymmetry": 0.6}, "Bi": {"Vzz_1e21_V_per_m2": -13.9, "asymmetry": 0.9, "Vzz_axis": "at 32° to its shortest bond (to Bi)", "isotope": "209Bi", "quadrupole_coupling_size_MHz": 142, "highest_NQR_line_MHz": 22.0}, "As": {"Vzz_1e21_V_per_m2": 3.91, "asymmetry": 0.55, "isotope": "75As", "quadrupole_coupling_size_MHz": 29.4, "highest_NQR_line_MHz": 15.4}}}, "structure": {"cell": {"a": 7.031, "b": 4.023, "c": 12.209, "beta": 85.85}, "sites": [["Sn", "4i", 0.1817, 0, 0.4014], ["Bi", "4i", 0.1522, 0, 0.0813], ["As", "4i", 0.5271, 0, 0.2905]], "relaxed_in": "r²SCAN+rVV10", "starting_structure": "a calculated one from the Alexandria database"}, "ground_state": {"method": "r²SCAN+rVV10", "program": "dft", "energy_above_hull_meV_per_atom": 95, "magnetic_order": "none"}, "notes_on_the_results": {"notes": ["At Bi, a coarser mesh of k-points changes the gradient by 7%.", "By Löwdin's projections, Bi's p orbital along the axis of Vzz holds 1.02 electrons, and the two across it 0.97 each on average. These counts move charge from anions to cations, so they compare only between sites with like neighbours, and to about 0.03 electron. In our tests an imbalance of under 0.2 electron followed the gradient poorly.", "At Sn and As, a coarser mesh of k-points may change the gradient by up to a quarter, or by 0.04 × 10²¹ V/m² where it is small.", "Where the asymmetry is near 1, Vzz's sign and axis say little."]}, "run_times": {"this_property": ["r²SCAN+rVV10 single point with electric field gradients, 2 runs (6 atoms, 800 eV cutoff): 25 s (1,280 k-points) and 1.7 min (2,400 k-points) on 16 vCPUs.", "r²SCAN+rVV10 single point (6 atoms, 540 k-points): 17 s on 16 vCPUs (Intel Xeon).", "Together these used 38 vCPU-minutes."]}}